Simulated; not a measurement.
{"formula": "In2Nb3Se4S2", "space_group": "P-6m2", "property": "Bader charges", "method": {"name": "r²SCAN+rVV10, with Bader's analysis of the density", "program": "our DFT code", "known_error": "In our tests on over 100 crystals, our DFT code's and VASP's mean charges of an element differed by 0.01 e in the median, and by about 0.3 e at most, in perchlorates, where our DFT code's match a calculation with all the electrons."}, "notes": ["Sites are numbered by element in the order of the structure's list, and are given only where an element's atoms differ by 0.05 e or more.", "A Bader charge is not an oxidation state: in a salt it's usually smaller, and in an alloy it also counts how the atoms share the space.", "Our own script averages the atoms' charges, and gives any maximum of the density on a bond between two like atoms of a non-metal or metalloid to those atoms.", "Electrons between the atoms, as in an electride, count as an atom's unless the density has a maximum there."], "caution": "The crystal's structure or ground state is in some doubt; see the notes after the results.", "values": {"mean_charges_e": {"In": 0.54, "Nb": 1.47, "Se": -0.82, "S": -1.11}, "charges_of_unlike_sites_e": {"Nb1": 1.38, "Nb2": 1.52, "Se1": -0.91, "Se2": -0.73}, "mean_basin_volumes_Å3": {"In": 24.2, "Nb": 13.9, "Se": 26.5, "S": 21.6}}, "structure": {"cell": {"a": 3.437, "c": 23.38}, "sites": [["In", "2g", 0, 0, 0.1849], ["Nb", "1a", 0, 0, 0], ["Nb", "2g", 0, 0, 0.3506], ["Se", "2h", "1/3", "2/3", 0.0716], ["Se", "2h", "1/3", "2/3", 0.4221], ["S", "2h", "1/3", "2/3", 0.2852]], "relaxed_in": "r²SCAN+rVV10", "starting_structure": "a calculated one, made by putting other elements into a structure from the Materials Project or the Crystallography Open Database and relaxing it with the learned potential PET-OMat"}, "ground_state": {"method": "r²SCAN+rVV10", "program": "our DFT code", "energy_above_hull_meV_per_atom": 55, "magnetic_order": "none"}, "notes_on_the_results": {"notes": ["The remaining notes are on the crystal's structure and ground state.", "The crystal's relaxation moved far from the starting structure."]}, "run_times": {"this_property": ["Our DFT code, r²SCAN+rVV10 single point with Bader charges (11 atoms, 588 k-points): 17 s on 16 vCPUs (AMD EPYC)."]}}